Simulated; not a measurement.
{"formula": "TiCoPt6", "space_group": "P4/mmm", "property": "magnetic moments under pressure", "method": {"name": "r²SCAN, from cells of slightly less and more volume with the shape and atoms relaxed, at 0 K", "program": "dft", "known_error": "In our tests of r²SCAN on three strongly magnetic metals, the net moment's fall with pressure was within 12% of the measured one in two of them, but three times too small in YFe₂, and in 29 crystals whose d ln m/d ln V was 1 or more, another meta-GGA found no magnetic order in half, and typically differed by a factor of two in the rest."}, "notes": ["The values leave out spin–orbit coupling.", "The remaining notes are on the crystal's structure and ground state.", "r²SCAN can give a metal moments that are too large, or that the real one lacks, and can choose the wrong order."], "caution": "Some of these results are doubtful; see the notes after them.", "structure": {"cell": {"a": 5.519, "c": 3.883}, "sites": [["Ti", "1a", 0, 0, 0], ["Co", "1c", 0.5, 0.5, 0], ["Pt", "2f", 0, 0.5, 0], ["Pt", "4k", 0.2488, 0.2488, 0.5]], "relaxed_in": "r²SCAN", "starting_structure": "a calculated one from the Alexandria database"}, "values": {"log_moment_slope_with_log_volume": 0.52, "hydrostatic_bulk_modulus_GPa": 250}, "ground_state": {"method": "r²SCAN", "program": "dft", "energy_above_hull_meV_per_atom": 0, "magnetic_order": "ferromagnetic"}, "notes_on_the_results": {"notes": ["With 2% less and more volume (steps of 0.02 in ln V), and the shape and atoms relaxed, in the same magnetic order, the pressure changes by +5.26 and −4.74 GPa, which is a bulk modulus of 250 GPa. Each 1% of volume changes a by 0.34% and c by 0.31%.", "The integral of the spin density's size, which is 0.44 μB per atom, changes by −1.03% when squeezed and by +1.07% when stretched, so d ln m/d ln V is 0.52. The net moment changes by −0.023 and +0.022 μB per formula unit.", "Its elastic constants didn't settle whether the structure is mechanically stable, and these results are for it with its symmetry kept."]}, "run_times": {"this_property": ["r²SCAN relaxation in a fixed cell, 5 runs (8 atoms, 784 k-points, spin-polarised): from 16 s (2 steps) to 33 s (3 steps) on 16 vCPUs (AMD EPYC), summing to 1.8 min."]}}